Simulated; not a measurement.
{"material": "amorphous Si₅₆Al₄₄ oxynitride with 9% N", "nominal_atomic_percent": {"Al": 16.28, "N": 5.67, "O": 57.34, "Si": 20.72}, "how_its_cells_were_made": "The learned potential PET-MAD-S 1.6 cooled 6 melts of about 100 atoms (starting temperature 3800 to 4400 K) at 84 to 96 K/ps, with its pressure corrected to DFT's, to 45% of their starting temperature, and then to 300 K in a few ps. VASP, in r²SCAN+rVV10 without spin, then relaxed each glass's atoms and volume at 0 K. Springs kept the hot anions from pairing. So fast a quench leaves more disorder than a real glass has, and the composition may really crystallise or unmix.", "cell": "Number 3 of 6. One cell's values scatter about the glass's.", "atoms_in_the_cell": {"Al": 16, "N": 6, "O": 57, "Si": 21}, "structure": {"method": "A learned potential's quench, last relaxed in r²SCAN+rVV10 by our DFT code.", "cubic_cell_side_angstrom": 11.003, "positions_angstrom": {"Al": [[0.64, 2.7, 2.86], [5.96, 6.75, 4.11], [10.03, 9.64, 3.65], [9.86, 5.29, 5.76], [3.28, 3.89, 7.01], [1.37, 8.31, 3.74], [7.07, 9.35, 8.28], [0.76, 9.53, 6.6], [1.32, 5.86, 2.43], [10.72, 0.14, 8.66], [5.77, 3.81, 2.53], [7.47, 5.61, 1.44], [7.21, 9.64, 2.89], [2.97, 2.43, 1.24], [4.29, 8.92, 3.93], [4.56, 8.76, 9.03]], "N": [[5.21, 2.56, 3.74], [1.04, 0.19, 7.42], [3.9, 7.11, 8.54], [2.66, 3.64, 10.81], [2.84, 5.61, 6.39], [0.26, 9.21, 4.88]], "O": [[6.18, 8.67, 9.72], [7.61, 2.81, 7.87], [8.32, 5.37, 6.9], [7.18, 3.78, 1.25], [2.82, 8.92, 3.08], [0.43, 2.61, 9.71], [2.38, 0.83, 9.65], [8.04, 1.41, 1.9], [7.72, 8.03, 7.34], [8.63, 10.7, 3.7], [4.03, 9.85, 5.36], [7.28, 0.05, 8.38], [7.65, 1.93, 4.4], [9.09, 5.94, 1.83], [0.99, 1.99, 1.24], [4.38, 4.35, 8.24], [9.71, 3.57, 6.15], [3.81, 1.0, 0.81], [10.73, 0.32, 10.65], [3.63, 4.66, 3.96], [4.33, 3.83, 1.52], [2.65, 5.94, 1.31], [0.57, 4.39, 2.77], [6.03, 8.41, 3.51], [9.69, 4.35, 8.72], [8.52, 8.72, 9.91], [10.96, 5.96, 6.92], [6.37, 6.03, 8.43], [2.49, 2.44, 3.1], [10.44, 9.38, 8.3], [0.2, 7.32, 2.51], [10.95, 8.76, 10.84], [1.26, 5.02, 8.95], [10.23, 1.87, 3.46], [9.59, 6.14, 4.36], [7.24, 9.42, 1.14], [10.72, 10.16, 2.12], [6.33, 5.5, 2.87], [4.25, 7.09, 4.49], [9.48, 1.3, 8.61], [5.8, 0.74, 5.87], [1.81, 6.54, 4.06], [2.29, 2.76, 8.06], [8.85, 8.33, 3.16], [3.77, 0.6, 7.42], [10.33, 6.82, 9.31], [6.07, 10.94, 3.38], [9.59, 2.78, 0.47], [3.25, 2.79, 5.68], [3.84, 9.78, 10.13], [7.07, 6.85, 0.34], [4.71, 5.56, 10.56], [6.41, 6.39, 5.7], [1.9, 8.25, 7.09], [7.43, 1.88, 10.31], [1.89, 10.26, 0.69], [5.34, 9.55, 7.57]], "Si": [[7.16, 6.54, 7.1], [0.33, 10.07, 0.68], [6.14, 1.24, 4.34], [8.74, 1.31, 3.39], [2.35, 1.0, 8.03], [3.55, 4.89, 0.49], [4.75, 10.69, 6.51], [8.02, 2.45, 0.68], [10.07, 8.37, 9.55], [3.13, 5.95, 4.77], [4.87, 5.71, 8.94], [3.64, 3.01, 4.16], [7.9, 1.46, 8.78], [3.08, 10.95, 10.85], [8.8, 3.82, 7.45], [10.9, 1.95, 0.04], [2.76, 6.97, 7.37], [10.79, 5.53, 8.45], [7.24, 8.38, 10.95], [1.73, 3.53, 9.47], [9.65, 6.9, 2.96]]}}, "density": {"method": "The volume that VASP's r²SCAN+rVV10 gave after the learned potential's quench.", "known_error": "It was 4% from the measured density (root mean square) in 45 oxide glasses and dense films.", "g_per_cm3": 2.51}, "thermal_conductivity": {"method": "Calculated by the harmonic theory of Allen and Feldman, in r²SCAN+rVV10 without spin, by our plane-wave PAW DFT code. That relaxed the cell's atoms again at its volume, to 0.003 eV/Å, and found its force constants by perturbation theory, at 500 eV and Γ. They were interpolated to 4×4×4 wavevectors, with the long-ranged forces of the Born charges. A mode's diffusivity sums its couplings to the others by the heat flux, and we gave that sum's delta function a Gaussian's standard deviation of 1.5 meV, which is four spacings of the lower half of the modes. The modes have Bose–Einstein statistics, and the structure is frozen at every temperature. Anharmonicity, the long free paths of sound waves, any electrons' heat and a film's interfaces are left out.", "known_error": "It usually reads low, and it failed its check on films. For about 55 bulk oxide glasses at room temperature, it gave a median 0.8 of the measured value, and 0.65 to 1.1 for eight in ten. About a quarter of those were measured as diffusivities, which we multiplied by our own heat capacities. For 19 oxide and nitride films the median was 0.8 too, but that range was 0.5 to 1.6, and it predicted the changes between one laboratory's films no better than assuming none. In–Zn and In–Ga–Zn oxides read 0.45 to 0.75, and no oxide of Hf or Zr could be checked. Other temperatures are nearly unchecked, and the cold values can be much lower still, as Si₃N₄'s was at 100 K.", "at_300_k_w_per_m_k": 1.0, "along_x_y_and_z_at_300_k_w_per_m_k": [0.968, 1.04, 0.995], "by_temperature_w_per_m_k": {"100 K": 0.462, "150 K": 0.669, "200 K": 0.817, "250 K": 0.923, "300 K": 1.0, "400 K": 1.11, "500 K": 1.17, "600 K": 1.21}}, "dielectric_response": {"method": "Perturbation theory in r²SCAN+rVV10 by our DFT code, on a shifted 2×2×2 mesh, with the ions' part from the harmonic modes at Γ. One soft mode can dominate that part in a cell.", "known_error": "These weren't themselves checked against measurements. In 356 oxide cells both constants were a median 2% above those of a method in VASP, whose static constant erred by about 25% against measured oxides. That one was 1.6 to 1.8 times too high for five of nine films with much La or Zr, and only 0.4 to 0.6 of the four highest measured constants, those of Nb₂O₅, SrTa₂O₆, LaLuO₃ and a bismuth borate.", "electronic_dielectric_constant": 2.49, "static_dielectric_constant": 5.61, "mean_born_charges_e": {"Al": 2.68, "N": -1.97, "O": -1.71, "Si": 3.15}}, "run_times": ["r²SCAN+rVV10 relaxation, perturbation theory with a field and Allen–Feldman sums in our DFT code (100 atoms): 395 s on 16 vCPUs (AMD EPYC)."]}